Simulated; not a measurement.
{"film": "amorphous In–Ga–Zn oxide (In:Ga:Zn = 1:4:1)", "defect": "one added H", "method": "Plane-wave PAW DFT in VASP 6.6.1, with the potentials In_d, Ga_d_GW, Zn, O and H, at 450 eV, in a periodic amorphous cell of about 72 metal atoms, made self-consistent at the one k-point (¼, ¼, ¼). Each run begins with a rough one in PBEsol, which in a charged cell gives a BRMIX warning, as it starts from neutral atoms. Every run is a single point at a structure that r²SCAN relaxed in our DFT code, in a cell that a learned potential had quenched. A defect's structure is a minimum from a search about one site. It needn't be the lowest there, nor its charge the stable one. The cell has one defect for about 100 O, and a uniform background cancels any charge. Its O are matched to the perfect film's by the least movement, which also names any vacant site, and a distance from the defect is from the nearest of that site and its H. The O K edge is the absorption of X-rays by one O's 1s electron, in the dipole approximation, as the mean of three polarisations. The cell is made self-consistent, without spin, with a whole 1s electron or half of one taken from that O and from the cell, in the meta-GGA r²SCAN or LAK. With that density held, the empty levels are found at four special k-points. A line's energy is its level, plus the cost in total energy of the whole hole in the same functional, plus one constant for each method, which puts crystalline ZnO's highest peak at 537.6 eV, the median of seven published spectra, which span 1.1 eV. Lines are Gaussians, 1 eV wide at half height, and there are no vibrations or excitations of a second electron. Everything is for 528 to 548 eV. The edge is where the cross-section first reaches 0.25 Mb, the mean energy is weighted by it, and a peak is a maximum that stands out by 3% of the highest. An initial-state shift is the depth of r²SCAN's 1s level with no hole, less the mean in the perfect cell. For that, the levels of the half of the atoms that lie furthest from the defect are aligned with the perfect cell's. The O is the hydroxyl's, or at a vacancy the one within 4 Å whose level the vacancy changes most, up or down. It's compared with the O at the same site of the perfect film. A film's spectrum would be the mean over all its O. The initial-state shifts aren't corrected for the charged defect's periodic images or background. In, Ga and Zn count as bonded to O within 2.65, 2.35 and 2.5 Å, and to H within 2.45, 2.2 and 2.25, and H to O within 1.3.", "film's_making": "The film is modelled by 8 cubic, periodic and stoichiometric cells of 174 atoms, with no surface and no hydrogen of their own. A learned potential cooled each from a melt, at 10 K/ps from 1,900 to 700 K, at no pressure. r²SCAN relaxed the cells to zero pressure, though a cube keeps a shear stress of about 1 GPa, and aged them: it put a vacancy (neutral, and +2) or a proton at each O, or a hydride beside each metal atom, relaxed, undid that and relaxed again, and kept any form that was over 0.04 eV lower with no O–O or metal–metal bond. A wider search can still find lower ones. A sputtered or ALD film isn't made so, and its structure may differ.", "known_errors": "At three sites in r²SCAN with a whole hole, a 3×3×3 mesh in place of the four k-points changed the cross-section by 1% on average, and moved the edge and peaks by at most 0.1 eV, though a faint peak can come or go. No larger cell was tried, and no second code has repeated a spectrum.", "lab_check": "Six measured peaks of crystalline β-Ga₂O₃, In₂O₃ and Mg(OH)₂ were compared with our nearest ones. On the scale that we had fixed beforehand, from the highest peaks of ZnO and MgO, r²SCAN's with a whole hole were 1.0 eV off on average, or 30% of the peaks' spacing, which misses our bar of 15%. That matched different peaks of MgO, so after seeing the spectra we set the scale here on ZnO alone. On it the miss is 0.5 eV (15%) with a whole hole in either functional, which is no fresh test. Half a hole does as well on the oxides, but gives no separate first peak in the hydroxide. The heights weren't checked, and we found no measured spectrum of a film like these or of a defect.", "series": "O K edges: added H atoms in amorphous In–Ga–Zn oxide (In:Ga:Zn = 1:4:1)", "cell": {"name": "cell 8, site 91", "atoms_with_no_defect": "In12 Ga48 Zn12 O102", "side_Å": 12.8, "film's_density_g/cm³": 5.53}, "charge": "+1", "hydrogen_is": "a hydroxyl", "atoms_within_4_Å_of_the_defect_or_described_below,_by_their_numbers_in_this_cell,_xyz_in_Å": "H 174: 0.00 0.00 0.00; O 159: 0.02 -0.33 -0.93; O 135: -0.11 0.58 1.90; O 132: -2.25 0.26 0.12; Ga 56: -1.61 0.69 -1.66; Ga 27: -0.52 -2.15 -0.96; O 91: 1.73 2.11 -0.39; Ga 23: -1.89 1.37 1.50; O 117: 0.66 -2.92 0.18; Zn 63: 2.15 0.92 -1.88; O 102: -1.22 2.44 -1.32; Ga 14: 0.18 -0.94 2.90; In 6: 2.48 -1.93 0.34; O 166: 1.88 -1.37 2.28; Ga 19: 0.51 3.11 -1.31; O 130: -0.79 2.97 1.51; Ga 57: 0.55 2.22 2.58; O 115: -2.24 -2.57 -0.61; O 74: 3.41 -0.41 -0.78; O 156: -0.84 0.50 -3.49; O 90: 1.87 -0.63 -3.04; Ga 32: -3.45 -1.14 -0.38; O 126: -1.20 -2.20 2.74; O 144: -0.10 -2.54 -2.74; O 80: -3.25 -0.18 -2.09; Ga 38: 0.27 -0.99 -3.82", "O": "atom 159", "is": "a hydroxyl's O", "neighbours_(and_how_many_O_each_metal_has)": "Ga at 1.90 Å (4 O), Ga at 2.05 Å (5 O); H at 0.984 Å", "from_the_defect_Å": 0.98, "in_the_perfect_film": "Ga at 1.82 Å (4 O), Ga at 1.88 Å (5 O), Zn at 2.06 Å (5 O)", "moved_from_there_Å": 0.31, "initial-state_shift_in_r²SCAN_eV": 1.21, "of_which_the_change_from_the_perfect_film_eV": 1.51, "absorption_in_the_perfect_film": {"cross-section_in_Mb_at_every_0.5_eV_from_528_eV": {"r²SCAN, whole hole": "0.00 0.00 0.00 0.00 0.00 0.00 0.02 0.07 0.17 0.35 0.48 0.61 0.77 1.01 1.20 1.05 0.77 0.67 0.71 0.86 0.99 0.94 0.79 0.65 0.57 0.51 0.47 0.46 0.44 0.38 0.34 0.33 0.33 0.33 0.37 0.39 0.38 0.39 0.40 0.40 0.40", "r²SCAN, half a hole": "0.00 0.00 0.00 0.00 0.00 0.01 0.04 0.09 0.18 0.26 0.36 0.50 0.66 0.90 1.08 1.01 0.86 0.83 0.87 0.98 1.17 1.21 1.06 0.89 0.77 0.68 0.66 0.63 0.55 0.48 0.44 0.42 0.40 0.42 0.45 0.44 0.44 0.46 0.45 0.45 0.47", "LAK, whole hole": "0.00 0.00 0.00 0.00 0.00 0.00 0.03 0.08 0.18 0.34 0.46 0.60 0.76 0.99 1.16 1.01 0.75 0.65 0.68 0.83 0.95 0.90 0.77 0.64 0.55 0.50 0.46 0.45 0.43 0.38 0.34 0.33 0.32 0.31 0.34 0.37 0.36 0.38 0.39 0.39 0.39"}, "peaks_in_eV_(and_Mb)": {"r²SCAN, whole hole": "535.0 (1.20), 538.1 (1.00)", "r²SCAN, half a hole": "535.1 (1.08), 538.3 (1.22)", "LAK, whole hole": "535.0 (1.16), 538.1 (0.95)"}, "edge_eV": {"r²SCAN, whole hole": 532.23, "r²SCAN, half a hole": 532.42, "LAK, whole hole": 532.21}, "mean_energy_eV": {"r²SCAN, whole hole": 538.8, "r²SCAN, half a hole": 539.21, "LAK, whole hole": 538.78}}, "absorption_with_the_defect": {"cross-section_in_Mb_at_every_0.5_eV_from_528_eV": {"r²SCAN, whole hole": "0.00 0.00 0.00 0.00 0.00 0.00 0.00 0.00 0.00 0.01 0.04 0.12 0.26 0.47 0.59 0.74 1.14 1.72 1.78 1.35 1.10 1.02 1.05 1.00 0.83 0.61 0.45 0.42 0.44 0.44 0.43 0.42 0.41 0.39 0.35 0.30 0.28 0.29 0.32 0.35 0.39", "r²SCAN, half a hole": "0.00 0.00 0.00 0.00 0.00 0.00 0.00 0.00 0.00 0.01 0.05 0.11 0.22 0.34 0.47 0.57 0.71 0.98 1.14 1.17 1.14 1.21 1.41 1.57 1.43 1.02 0.75 0.67 0.66 0.63 0.62 0.60 0.55 0.51 0.45 0.37 0.33 0.35 0.39 0.41 0.44", "LAK, whole hole": "0.00 0.00 0.00 0.00 0.00 0.00 0.00 0.00 0.00 0.01 0.04 0.11 0.23 0.42 0.55 0.73 1.17 1.79 1.83 1.31 1.04 0.96 0.97 0.95 0.81 0.63 0.46 0.40 0.41 0.42 0.42 0.42 0.41 0.40 0.37 0.32 0.28 0.27 0.30 0.33 0.37"}, "peaks_in_eV_(and_Mb)": {"r²SCAN, whole hole": "536.8 (1.85)", "r²SCAN, half a hole": "539.5 (1.57)", "LAK, whole hole": "536.7 (1.92)"}, "edge_eV": {"r²SCAN, whole hole": 533.97, "r²SCAN, half a hole": 534.11, "LAK, whole hole": 534.06}, "mean_energy_eV": {"r²SCAN, whole hole": 539.33, "r²SCAN, half a hole": 540.08, "LAK, whole hole": 539.33}}, "change_from_the_perfect_film_eV": {"edge": {"r²SCAN, whole hole": 1.74, "r²SCAN, half a hole": 1.69, "LAK, whole hole": 1.85}, "mean energy": {"r²SCAN, whole hole": 0.53, "r²SCAN, half a hole": 0.88, "LAK, whole hole": 0.55}}, "run_times": ["r²SCAN ground state, with core levels and field gradients, in VASP, 2 runs (174 to 175 atoms): 670 to 799 s each on 16 vCPUs (AMD EPYC, Intel Xeon).", "r²SCAN single point with a core hole, and its absorption at that density, in VASP, 2 runs (174 to 175 atoms): 2,314 to 2,710 s each on 16 vCPUs (AMD EPYC, Intel Xeon).", "r²SCAN single point with half a core hole, and its absorption at that density, in VASP, 2 runs (174 to 175 atoms): 2,482 to 2,636 s each on 16 vCPUs (AMD EPYC).", "LAK single point with a core hole, and its absorption at that density, in VASP, 2 runs (174 to 175 atoms): 1,826 to 2,892 s each on 16 vCPUs (AMD EPYC).", "LAK ground state, with core levels and field gradients, in VASP, 2 runs (174 to 175 atoms): 796 to 849 s each on 16 vCPUs (AMD EPYC)."]}